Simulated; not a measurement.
{"subject": "A step of wet etching: the W–O bond of WO₂(OH)–OWO₂OH, attacked in water by water, with 6 further water molecules", "context": "The cluster is a free molecule that stands for one site of WO₃, as on the metal in an oxidising bath, with no lattice to hold it. A metal starts with at most four neighbours here, fewer than it has in many solids, and so may react far more easily than its film. Its levels include its uptake of water, which is taken to be fast, so they aren't like for like with a nonmetal's. It can take up only the case's own few waters, which it shares with any second metal, so it may still have too few. The etchant is met in rinses and every aqueous bath. Clusters and etchants are crossed systematically, so this needn't be a workable etch, and one step's rate isn't a film's etch rate.", "cluster_smiles": "[O]=[W](=[O])([OH])[O:2][W:1](=[O])(=[O])[OH]", "etchant_smiles": "[OH2:3]", "numbered_atoms": "1 is the centre, 2 leaves it, and 3 or an atom like it attacks. Protons on N, O, S and halogens are free to move, so the names are of the starting forms.", "total_charge": 0, "method": {"search": "A learned potential (OrbMol-v2), with a correction for the solvent that we fitted to DFT, searched at random for the complexes, intermediates and saddles, with protons passing directly or by way of the other molecules. It kept only paths on which the named etchant breaks the named bond, though a water may bind the centre too, and which leave the cluster's other bonds whole. So an attack by another of the molecules, on another bond or on a capping group may be faster. It also left out structures with a further bridge to a metal, which can be much lower. Most of that search ran on a quicker network that we taught to copy the potential, which then refined the lowest. A second search tried more of the waters on each metal, and other ways of sharing them and their protons, at the minima and saddles of the likelier paths, and a third did so again at those that then seemed to decide the barrier. DFT converged those that seemed clearly lower, and ωB97M-V chose among them. B3LYP-D4 binds each of a metal's ligands about 10 kJ/mol more weakly than ωB97M-V. That, and its liking for H₃O⁺, were then allowed for in choosing those forms, the paths and the side wells. All structures are closed shells, so no path by way of radicals, or of the solid's own electrons and holes, was searched.", "structures_and_vibrations": "B3LYP-D4 in PySCF, in a C-PCM continuum of water with SMD's radii (but at least 2 Å for metals), then converged the lowest candidates, followed each saddle downhill to both its ends by relaxations in short steps, and gave the vibrations, by differences of its forces. Its basis is def2-SVP on H to F, and def2-TZVP on heavier atoms without the main groups' f functions, with diffuse functions on N, chalcogens and halogens. Every structure, vibration and energy here is from DFT or beyond. ", "energies": "Final energies are single points by PySCF, in the def2-TZVPD basis with density fitting, in SMD's continuum of water at 25 °C, with SMD18's radii for Br and I and at least 2 Å for each metal. Elements past Kr have def2's scalar-relativistic core potentials, and there is no other relativity, no spin–orbit coupling and no counterpoise correction. The second continuum is C-PCM, with 1.2 times the van der Waals radii (1.32 Å for H, and at least 2.4 Å for metals) and no surface tensions. The values in a vacuum are on the same structures. There most ions with two or more negative charges don't bind their last electrons, which only the basis holds in. CCSD(T) is a composite estimate of its basis limit in a vacuum, with ωB97M-V's solvation energy added: Hartree–Fock in quadruple zeta, MP2's correlation extrapolated from triple and quadruple zeta (both by PySCF), and Psi4's DLPNO-CCSD(T) less its local MP2 in triple zeta, with its normal cut-offs, but for a tight one on pairs and looser ones on triples. The bases are jun-cc-pV(n+d)Z for H, B to F and Al to Cl, cc-pwCVnZ for the d block, and aug-cc-pwCVnZ less its highest diffuse shell for the heavier p block, with core potentials from Cu on. The d block's outer cores and the heavier p block's d shells are correlated, and other cores are frozen. On 14 small reactions of ours, the local approximation was 0.014 eV (0.6% of their mean size) from canonical CCSD(T) on average, and at most 0.04 eV (3%), and bound every complex a little too weakly.", "charges_and_bond_orders": "Charges, Wiberg's bond orders (both in intrinsic atomic orbitals) and frontier levels are ωB97M-V's in SMD. Atoms are numbered by their lines in that point's own structure, and angles are in degrees.", "free_energies": "A free energy adds to each method's energy the zero-point and thermal terms of a rigid rotor and harmonic oscillator, with Grimme's free-rotor entropy for soft modes, at 1 mol/L. Each state is the lowest arrangement that was found for it, with no symmetry number or entropy of conformers, so values are for one bond. Changes of conformer and of hydrogen bonds, the moves of protons away from an intermediate's centre or within the reactants' and products' complexes, and a metal's uptake of water are all taken to be fast.", "barriers_and_rates": "The barrier is the largest rise in free energy along the path, from the separate reactants, their complex, or any intermediate that is reached before that rise's top. B3LYP-D4, with estimated thermal terms, judges which minima off the path are so reached. But where such a minimum seemed deep enough to raise the barrier, and its way in lay within about 30 kJ/mol of that top, ωB97M-V at 25 °C settles it for all methods. Every method's barrier is along the path that is lowest by ωB97M-V, which needn't be its own lowest. Rates are Eyring's, with no tunnelling or recrossing. The continuum is that of pure water at 25 °C at every temperature, which is a rough stand-in for a hot or concentrated bath, and its own entropy is counted in the energy. Bringing molecules together costs a gas's entropy here, so a barrier from the separate reactants probably grows too fast with temperature, by roughly 15 kJ/mol in 100 K, and these rates give no reliable activation energy."}, "known_errors": "These calculations missed their check against measurements, in every method. On 31 measured rates of molecules in water, ωB97M-V's barriers are 13 kJ/mol (17%) off on average, which is over a hundredfold in rate. It orders 49 of 53 clearly different pairs of molecules' rates rightly, but its differences are about as far off as the measured ones are large. Against 19 etch rates of Si, Ge and their compounds, each taken as one site's barrier, it's 27 kJ/mol (30%) off, and orders only 16 of 21 clear pairs rightly, so it doesn't predict selectivities. Its 22 activation energies are 30 kJ/mol (51%) too low on average. No molecule tested an oxidation, fluoride's attack on Si, or any bond of Si or Ge but Si–O, and nothing tested HfO₂, ZrO₂, a low-k film or any III–V compound but AlN. For metals, ωB97M-V's barriers are 15 kJ/mol (29%) too low on average for eight exchanges on dissolved Al and Ga. Against nine etch rates of metals' oxides they are 44 (54%) too low, and order only 8 of 14 clear pairs rightly. In our own tests, three new searches in place of the one, with an earlier and less thorough way of following them up, moved 102 barriers by 4 kJ/mol (6%) on average, 13 of them by over 10, and by at most 26. Converging and vibrating the structures again in a triple-zeta basis on every atom moved 21 smaller cases' barriers by 1.2 kJ/mol (1.4%) on average, and by at most 4. The forces leave out the grid's response. Adding it, on a finer grid, moved 34 structures' free energies by 0.3 kJ/mol on average (0.4% of a typical barrier), and by at most 3.", "separate_reactants": {"about": "The zero of every level is the cluster alone at 1 mol/L, and the etchant together with its waters at 7.9 mol/L, which is pure water's 55.3 shared among such clusters, each in the continuum. Its metal has taken up no more water there, so the other levels include any that it then binds.", "cluster": {"centre": "W6", "centre's_charge": 2.16, "centre's_neighbours": [{"atoms": "W6–O5", "group": "O(W), which leaves", "length_ang": 1.892, "bond_order": 0.8, "charge": -0.81, "hydrogen_bonds_accepted": 0}, {"atoms": "W6–O7", "group": "OH", "length_ang": 1.877, "bond_order": 0.91, "charge": -0.78, "hydrogen_bonds_accepted": 0, "angle_from_the_leaving_atom": 113}, {"atoms": "W6–O8", "group": "O", "length_ang": 1.726, "bond_order": 1.68, "charge": -0.71, "hydrogen_bonds_accepted": 0, "angle_from_the_leaving_atom": 110}, {"atoms": "W6–O9", "group": "O", "length_ang": 1.725, "bond_order": 1.69, "charge": -0.71, "hydrogen_bonds_accepted": 0, "angle_from_the_leaving_atom": 109}], "highest_filled_eV": -11.31, "lowest_empty_eV": 0.129, "imaginary_modes_counted_as_real_per_cm": ["20i"]}, "etchant_with_its_waters": {"molecules": "7 H₂O", "highest_filled_eV": -11.264}}, "mechanism": "hydrolysis, in which the metal's uptake of water isn't counted as a step of its own", "lowest_path_found": [{"point": "the reactants' complex", "molecules": "W₂H₁₀O₁₁ + 3 H₂O", "free_energy_at_25_C_kJ_per_mol": {"ωB97M-V": -75.3, "PBE0-D3(BJ)": -59.2, "r²SCAN-D4": -82.7, "LC-ωPBE-D3(BJ)": -78.9, "ωB97M-V in C-PCM": -117.1}, "energy_without_thermal_terms_by_ωB97M-V_kJ_per_mol": -155.3, "centre": "W6", "centre's_charge": 2.07, "centre's_neighbours": [{"atoms": "W6–O5", "group": "O(W), which leaves", "length_ang": 1.918, "bond_order": 0.76, "charge": -0.83, "hydrogen_bonds_accepted": 0}, {"atoms": "W6–O7", "group": "O", "length_ang": 1.752, "bond_order": 1.55, "charge": -0.74, "hydrogen_bonds_accepted": 1, "angle_from_the_leaving_atom": 97}, {"atoms": "W6–O8", "group": "O", "length_ang": 1.748, "bond_order": 1.59, "charge": -0.72, "hydrogen_bonds_accepted": 1, "angle_from_the_leaving_atom": 100}, {"atoms": "W6–O11", "group": "OH₂", "length_ang": 2.298, "bond_order": 0.24, "charge": -0.74, "hydrogen_bonds_accepted": 0, "angle_from_the_leaving_atom": 77}, {"atoms": "W6–O12", "group": "OH", "length_ang": 1.937, "bond_order": 0.78, "charge": -0.83, "hydrogen_bonds_accepted": 0, "angle_from_the_leaving_atom": 152}, {"atoms": "W6–O16", "group": "OH₂", "length_ang": 2.308, "bond_order": 0.24, "charge": -0.76, "hydrogen_bonds_accepted": 0, "angle_from_the_leaving_atom": 81}]}, {"point": "saddle 1", "what": "Between the two ends of its descents, W6–O5 breaks.", "unstable_mode_per_cm": "54i", "that_mode_mostly_changes": ["O5–W6"], "free_energy_at_25_C_kJ_per_mol": {"ωB97M-V": -23.2, "PBE0-D3(BJ)": -13.6, "r²SCAN-D4": -31.9, "LC-ωPBE-D3(BJ)": -27.7, "ωB97M-V in C-PCM": -51.8}, "energy_without_thermal_terms_by_ωB97M-V_kJ_per_mol": -101.5, "centre": "W6", "centre's_charge": 2.1, "centre's_neighbours": [{"atoms": "W6–O5", "group": "OH(W), which leaves", "length_ang": 3.198, "bond_order": 0, "charge": -0.8, "hydrogen_bonds_accepted": 1}, {"atoms": "W6–O7", "group": "O", "length_ang": 1.729, "bond_order": 1.69, "charge": -0.71, "hydrogen_bonds_accepted": 0, "angle_from_the_leaving_atom": 174}, {"atoms": "W6–O8", "group": "O", "length_ang": 1.746, "bond_order": 1.59, "charge": -0.71, "hydrogen_bonds_accepted": 1, "angle_from_the_leaving_atom": 80}, {"atoms": "W6–O9", "group": "OH", "length_ang": 1.944, "bond_order": 0.72, "charge": -0.81, "hydrogen_bonds_accepted": 1, "angle_from_the_leaving_atom": 67}, {"atoms": "W6–O11", "group": "OH₂", "length_ang": 2.306, "bond_order": 0.24, "charge": -0.75, "hydrogen_bonds_accepted": 0, "angle_from_the_leaving_atom": 85}, {"atoms": "W6–O15", "group": "OH", "length_ang": 1.89, "bond_order": 0.87, "charge": -0.82, "hydrogen_bonds_accepted": 0, "angle_from_the_leaving_atom": 73}]}, {"point": "the products' complex", "molecules": "2 WH₆O₆ + 2 H₂O", "free_energy_at_25_C_kJ_per_mol": {"ωB97M-V": -38.8, "PBE0-D3(BJ)": -19.3, "r²SCAN-D4": -42.7, "LC-ωPBE-D3(BJ)": -42.0, "ωB97M-V in C-PCM": -78.9}, "energy_without_thermal_terms_by_ωB97M-V_kJ_per_mol": -108.3, "centre": "W6", "centre's_charge": 2.07, "centre's_neighbours": [{"atoms": "W6–O5", "group": "OH(W), which leaves", "length_ang": 6.166, "bond_order": 0, "charge": -0.84, "hydrogen_bonds_accepted": 0}, {"atoms": "W6–O7", "group": "OH", "length_ang": 1.918, "bond_order": 0.83, "charge": -0.82, "hydrogen_bonds_accepted": 0}, {"atoms": "W6–O8", "group": "O", "length_ang": 1.738, "bond_order": 1.66, "charge": -0.72, "hydrogen_bonds_accepted": 0}, {"atoms": "W6–O9", "group": "OH", "length_ang": 1.973, "bond_order": 0.67, "charge": -0.82, "hydrogen_bonds_accepted": 1}, {"atoms": "W6–O10", "group": "OH₂", "length_ang": 2.36, "bond_order": 0.2, "charge": -0.73, "hydrogen_bonds_accepted": 0}, {"atoms": "W6–O12", "group": "OH₂", "length_ang": 2.273, "bond_order": 0.26, "charge": -0.76, "hydrogen_bonds_accepted": 0}, {"atoms": "W6–O15", "group": "O", "length_ang": 1.747, "bond_order": 1.57, "charge": -0.72, "hydrogen_bonds_accepted": 1}]}], "barrier": {"at_25_C_kJ_per_mol": {"ωB97M-V": 52.0, "PBE0-D3(BJ)": 45.6, "r²SCAN-D4": 50.8, "LC-ωPBE-D3(BJ)": 51.1, "ωB97M-V in C-PCM": 65.3}, "range_over_the_methods_kJ_per_mol": 19.7, "that_range_as_percent_of_ωB97M-V's_barrier": 38, "by_ωB97M-V_it_runs": "from the reactants' complex to saddle 1", "its_parts_by_ωB97M-V_kJ_per_mol": {"energy_in_a_vacuum": 73.6, "the_continuum": -19.7, "zero_point_energy": -3.1, "thermal_enthalpy": -2.7, "minus_T_times_entropy": 4.0}, "the_same_rise_by_the_structures'_B3LYP-D4_kJ_per_mol": 48.2}, "rates": [{"celsius": 25, "barrier_by_ωB97M-V_kJ_per_mol": 52.0, "log10_of_the_rate_per_second_in_pure_water": {"ωB97M-V": 3.7, "PBE0-D3(BJ)": 4.8, "r²SCAN-D4": 3.9, "LC-ωPBE-D3(BJ)": 3.8, "ωB97M-V in C-PCM": 1.4}}, {"celsius": 80, "barrier_by_ωB97M-V_kJ_per_mol": 53.2, "log10_of_the_rate_per_second_in_pure_water": {"ωB97M-V": 5.0, "PBE0-D3(BJ)": 6.0, "r²SCAN-D4": 5.2, "LC-ωPBE-D3(BJ)": 5.1, "ωB97M-V in C-PCM": 3.0}}, {"celsius": 160, "barrier_by_ωB97M-V_kJ_per_mol": 55.1, "log10_of_the_rate_per_second_in_pure_water": {"ωB97M-V": 6.3, "PBE0-D3(BJ)": 7.1, "r²SCAN-D4": 6.5, "LC-ωPBE-D3(BJ)": 6.4, "ωB97M-V in C-PCM": 4.7}}], "net_reaction": {"about": "That bond's reaction with the neutral reagent, between separate molecules in the continuum with no explicit water, each at 1 mol/L but for water, which is pure. Against eight measured equilibria, ωB97M-V's net reactions are 28 kJ/mol (109%) too favourable for the four in which HF replaces a borate's OH, and 6 (47%) off on average for the rest.", "smiles": "O + [O]=[W](=[O])([OH])[O][W](=[O])(=[O])[OH] >> [O]=[W](=[O])([OH])[OH] + [O]=[W](=[O])([OH])[OH]", "free_energy_at_25_C_kJ_per_mol": {"ωB97M-V": 1.2, "PBE0-D3(BJ)": 3.6, "r²SCAN-D4": 1.2, "LC-ωPBE-D3(BJ)": 4.3, "CCSD(T)": 12.2, "ωB97M-V in C-PCM": -3.8}, "energy_without_thermal_terms_by_ωB97M-V_kJ_per_mol": 19.2}, "starts_in_the_search": 10129, "series": ["MO₂(OH)–OMO₂OH, in which what changes is the element M", "WO₂(OH)–OWO₂OH with each etchant"], "structures_ang": {"the separate cluster": ["O -0.228 2.588 -0.839", "W -0.956 1.049 -1.123", "O -0.570 0.574 -2.736", "O -2.811 1.260 -0.918", "O -0.239 -0.227 0.076", "W 1.154 -0.671 1.278", "O 2.332 -1.953 0.576", "O 2.083 0.738 1.639", "O 0.449 -1.233 2.748", "H -3.438 0.774 -1.482", "H 2.223 -2.899 0.780"], "the reactants' complex": ["O -2.138 1.267 -0.004", "W -1.015 0.998 1.312", "O -0.013 2.428 1.308", "O -2.115 1.477 2.833", "O 0.137 -0.212 0.378", "W 0.243 -1.620 -0.921", "O -1.264 -2.405 -0.495", "O 1.457 -2.624 -0.163", "O 1.577 2.432 -0.993", "O 1.269 -2.343 2.628", "O 1.886 -0.170 -1.614", "O 0.517 -2.255 -2.730", "O 0.186 1.930 -3.333", "O -2.211 -1.002 1.656", "O 0.180 0.042 2.999", "O -1.041 -0.121 -2.118", "H -0.561 0.596 -2.622", "H 1.061 2.541 -0.162", "H -2.833 0.885 3.108", "H 2.148 -2.422 3.030", "H 1.813 0.784 -1.336", "H 2.037 -0.165 -2.572", "H -2.011 -1.633 0.921", "H -0.023 -1.874 -3.440", "H 0.655 2.294 -2.549", "H -0.462 2.607 -3.582", "H -1.970 -1.469 2.472", "H 2.356 3.001 -0.906", "H -0.263 0.016 3.862", "H 0.603 -0.858 2.854", "H -1.613 0.373 -1.487", "H 1.409 -2.499 1.667"], "saddle 1": ["O -1.485 -1.677 1.832", "W -2.166 -0.502 0.719", "O -3.105 0.540 1.741", "O -3.644 -1.503 -0.017", "O -0.560 0.588 0.519", "W 2.195 -0.972 0.966", "O 3.734 -1.684 1.299", "O 1.476 -1.975 -0.269", "O 2.392 0.569 -0.203", "O -1.127 -1.651 -0.998", "O 2.736 0.764 2.384", "O 0.568 2.252 2.358", "O -2.709 0.869 -1.082", "O -0.995 0.151 -3.000", "O 1.079 -1.391 2.433", "O 1.517 1.033 -2.747", "H -3.428 -2.146 -0.710", "H 2.838 1.351 0.159", "H -0.184 -1.831 -0.757", "H -1.081 -1.133 -1.842", "H -2.115 0.738 -1.871", "H 2.954 0.457 3.279", "H 0.071 1.682 1.720", "H 0.047 2.237 3.175", "H -3.610 0.700 -1.402", "H -0.145 0.733 -0.344", "H -0.057 0.491 -2.968", "H -1.231 0.054 -3.935", "H 0.109 -1.545 2.250", "H 1.946 1.382 2.484", "H 2.140 0.585 -3.338", "H 1.841 0.837 -1.834"], "the products' complex": ["O -1.173 1.752 0.315", "W -1.588 1.216 -1.303", "O -3.319 1.097 -1.312", "O -1.177 -0.664 -1.092", "O -1.472 2.905 -2.261", "W 2.095 -0.781 1.162", "O 1.641 -1.945 2.617", "O 3.735 -1.321 0.961", "O 2.200 0.991 0.301", "O 2.940 0.498 2.957", "O -1.454 0.513 -3.515", "O 0.279 0.289 2.014", "O -1.967 -2.116 -3.271", "O 0.664 1.316 -1.809", "O 1.233 -1.516 -0.168", "O -1.007 -1.640 3.413", "H -0.281 -0.946 -0.782", "H 2.248 1.793 0.843", "H 2.268 1.056 3.383", "H 3.670 1.097 2.726", "H 1.267 1.191 -1.016", "H -1.729 -0.432 -3.648", "H -0.243 0.857 1.387", "H -0.358 -0.275 2.511", "H -0.582 3.202 -2.508", "H -2.901 -2.373 -3.236", "H -1.745 -1.818 -2.358", "H 0.960 0.688 -2.486", "H -1.702 -2.180 3.004", "H -1.955 1.056 -4.144", "H 0.725 -1.977 2.974", "H -1.269 -1.534 4.341"]}, "run_times": ["search by a learned potential (OrbMol-v2) plus a model of solvation (32 atoms): 638 s on 32 vCPUs (AMD EPYC).", "convergence of saddles, with the descents to their ends, by B3LYP-D4 in C-PCM water, in PySCF, 3 runs (32 atoms): 464 to 1,659 s each on 16 vCPUs (AMD EPYC).", "relaxation of the lowest candidates by B3LYP-D4 in C-PCM water, in PySCF, 4 runs (32 atoms): 149 to 1,064 s each on 16 vCPUs (AMD EPYC, Intel Xeon).", "search by a learned potential (OrbMol-v2) plus a model of solvation, 5 runs (11 to 32 atoms): 97 to 900 s each on 16 vCPUs (AMD EPYC).", "vibrations by B3LYP-D4 in C-PCM water, in PySCF, 3 runs (32 atoms): 1,752 to 1,973 s each on 32 vCPUs (AMD EPYC).", "def2-TZVPD single points in PySCF, in four functionals in SMD water, and in ωB97M-V also in C-PCM and a vacuum, 6 runs (32 atoms): 1,534 to 2,217 s each on 8 vCPUs (AMD EPYC, Intel Xeon).", "relaxation of the lowest candidates by B3LYP-D4 in C-PCM water, in PySCF (11 atoms): 675 s on 8 vCPUs (Intel Xeon).", "vibrations by B3LYP-D4 in C-PCM water, in PySCF, 2 runs (11 to 21 atoms): 156 to 243 s each on 16 vCPUs (AMD EPYC).", "relaxation of the lowest candidates by B3LYP-D4 in C-PCM water, in PySCF, 3 runs (3 to 21 atoms): 17 to 242 s each on 4 vCPUs (AMD EPYC).", "search by a learned potential (OrbMol-v2) plus a model of solvation, 2 runs (3 to 7 atoms): 10 to 144 s each on 4 vCPUs (AMD EPYC).", "vibrations by B3LYP-D4 in C-PCM water, in PySCF, 2 runs (3 to 7 atoms): 7 to 67 s each on 4 vCPUs (AMD EPYC).", "def2-TZVPD single points in PySCF, in four functionals in SMD water, and in ωB97M-V also in C-PCM and a vacuum, 4 runs (3 to 21 atoms): 18 to 511 s each on 4 vCPUs (AMD EPYC)."]}